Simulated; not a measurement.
{"formula": "YZr3", "space_group": "Cmcm", "property": "orbital make-up of the electronic states", "method": {"name": "r²SCAN, with Löwdin's projections of the states", "program": "our DFT code", "known_error": "In our tests on 61 crystals, our DFT code and VASP agreed within 0.05 eV on a centre and 1 point on a share nine times in ten, but another choice of orbitals often changes a share by 10 to 60% of itself, and typically moves a centre by 0.1 eV, or by 0.3 for an early metal's d and 0.7 for a metal's p."}, "notes": ["Our DFT code projects the states on free atoms' orbitals, made orthogonal by Löwdin's method, and our own script averages over energy, so counts and shares are approximate.", "A shell's centre is the mean energy of the middle 80% of its filled states, over all its element's atoms, and its marks are the means around their 10% and 90% points. Its count includes its share of the bonds, so a formally empty shell has one too.", "Energies are from the Fermi level, and states are counted down to −17 eV. A shell may have gaps between its marks, so its centre is a mean and needn't be a level. Weight in a distant band can pull a mark far out, and the centre too.", "Densities of states are of both spins, and are converged to about 5%, except beside narrow peaks and in dips. Those at the Fermi level are averaged over about 0.1 eV, so beside a steep edge they take in its tail.", "The rest of the states lies in shells that aren't named, such as most elements' outer s, or in no orbital, as between the atoms. Most metals' empty p shells aren't projected on, so their neighbours' counts and shares take in part of that weight.", "The d shell of Y is wide enough to take in part of the neighbours' states, so its weight in the filled states and at the Fermi level can be too high."], "values": {"filled_shells": {"Y 4d": {"electrons_per_atom": 2.2, "centre_eV": -1.31, "lower_mark_eV": -2.5, "upper_mark_eV": -0.3}, "Zr 4d": {"electrons_per_atom": 3.0, "centre_eV": -1.22, "lower_mark_eV": -2.4, "upper_mark_eV": -0.3}}, "states_at_the_fermi_level_per_eV_per_atom": 0.64, "mean_states_per_eV_per_atom_in_ranges_from_the_fermi_level": {"−1.5 to 0 eV": 1.27, "−0.3 to 0 eV": 0.92, "0 to 0.3 eV": 0.67, "0 to 1.5 eV": 1.38}, "shares_at_the_fermi_level_percent": {"Zr 4d": 70, "Y 4d": 18, "the rest": 11}, "states_at_the_fermi_level_per_eV_per_atom_of_its_element": {"Y 4d": 0.47, "Zr 4d": 0.6}}, "structure": {"cell": {"a": 6.708, "b": 11.568, "c": 5.221}, "sites": [["Y", "4c", 0, 0.0871, 0.25], ["Zr", "4c", 0, 0.5824, 0.25], ["Zr", "8g", 0.2401, 0.3316, 0.25]], "relaxed_in": "r²SCAN", "starting_structure": "a calculated one from the Open Quantum Materials Database"}, "ground_state": {"method": "r²SCAN", "program": "our DFT code", "energy_above_hull_meV_per_atom": 80, "magnetic_order": "none"}, "notes_on_the_results": {"notes": ["Within 1.5 eV of the Fermi level the density of states, per eV and atom and averaged over about 0.1 eV, is highest (2.06) at +1.40 eV. Within 1.5 eV of the Fermi level it is lowest (0.64) at the Fermi level."]}, "run_times": {"this_property": ["Our DFT code, r²SCAN single point with density of states (8 atoms, 252 k-points, 1,872-point k-mesh for the density of states): 52 s on 16 vCPUs (Intel Xeon)."]}}